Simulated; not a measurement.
{"formula": "WOCl3", "space_group": "P4_2/mnm", "property": "magnetic ordering temperature, exchange couplings and magnons", "method": {"name": "r²SCAN+U+rVV10 (U = 3 eV on W) fit to collinear orders' energies, with a classical Monte Carlo", "program": "The DFT code and UppASD 6.0.2", "known_error": "On oxides and fluorides with a U it was mostly too low, and came within a quarter of the measured ordering temperature for 7 of 9 in our first test but only 1 of 11 in a second, where it gave 0.1 to 2 times the measured one, and it was far too high for a ferromagnetic iodide."}, "notes": ["These values belong to the calculated collinear order, which may well not be the real one, and another order would have others.", "The couplings are from the energies of collinear orders, with the relaxed crystal held. 10 runs were made, in cells of up to 40 atoms. The k-meshes have 20 to 40 points.", "The magnons are from linear spin-wave theory without anisotropy.", "The Curie–Weiss temperature is much rougher than an ordering temperature, and can have the wrong sign where couplings compete.", "A coupling's neighbours are the number of such pairs that an atom of its first site has, on average.", "With the same couplings, quantum spins S would have mean-field and Curie–Weiss temperatures (S + 1)/S times as large as these classical ones.", "With a U the couplings and magnons may still be too strong. Classical spins order too low, which can hide that in the temperature.", "The values leave out spin–orbit coupling.", "The remaining notes are on the crystal's structure and ground state.", "The magnetic orders were compared without spin–orbit coupling, which is strong on W, and can change which is lowest.", "r²SCAN+U+rVV10 can choose the wrong magnetic order, or give one to a crystal that really has none.", "A U can give moments to a compound with one d electron that really has none, as it does the metal SrVO₃, and VO₂, whose ions really pair."], "caution": "The crystal's structure or ground state is in some doubt; see the notes after the results.", "structure": {"cell": {"a": 10.888, "c": 3.736}, "sites": [["W", "4f", 0.1213, 0.1213, 0], ["O", "4g", 0.391, 0.609, 0], ["Cl", "4g", 0.1086, 0.8914, 0], ["Cl", "8i", 0.1122, 0.3306, 0]], "relaxed_in": "r²SCAN+U+rVV10 (U = 3 eV on W)", "starting_structure": "a calculated one from the Materials Project"}, "values": {"neel_temperature_K": 10, "mean_field_temperature_K": 36, "curie_weiss_temperature_K": 31, "model_keeps_the_order": true, "magnon_bandwidth_meV": 35, "fastest_magnon_speed_km_per_s": 1.3, "slowest_magnon_speed_km_per_s": 0.86, "mean_spins_with_what_they_induce_μB": {"W": 1.0}, "chief_couplings": [{"pair": "W–W", "distance_Å": 3.74, "neighbours": 1, "spins": "parallel", "J_meV": 6.47}, {"pair": "W–W", "distance_Å": 3.74, "neighbours": 2, "spins": "parallel", "J_meV": 0.97}, {"pair": "W–W", "distance_Å": 5.28, "neighbours": 2, "spins": "parallel", "J_meV": 0.13}, {"pair": "W–W", "distance_Å": 6.4, "neighbours": 8, "spins": "opposed", "J_meV": -0.07}]}, "ground_state": {"method": "r²SCAN+U+rVV10", "program": "dft", "energy_above_hull_meV_per_atom": 0, "magnetic_order": "antiferromagnetic", "kind_of_order_is_decided_in_this_method": false}, "notes_on_the_results": {"notes": ["They are fitted to E = −Σ J e·e over pairs of unit vectors, so a positive J favours parallel spins. There are 4 couplings, out to 6.4 Å, which take in those of longer bonds. The fit misses the energies by 0.00 meV per spin, where those energies span 8.7 meV per spin.", "All of one atom's couplings add up to: W +9.18 meV. In such a sum each counts as positive where it favours this order. In the model, parallel spins lie 0.53 meV per spin above this order, with the structure held.", "In the model this order is stable against every small turn, so no spiral, canting or other order lies lower.", "The remaining notes are on the crystal's structure and ground state.", "The magnetic order is undecided, since the lowest states are too close to rank with confidence.", "The gap depends on the order: in r²SCAN+U+rVV10 and on the same k-points, another state, with a net moment of 1.0 μB per formula unit, has a gap that is 0.38 eV narrower.", "The gap in r²SCAN+U+rVV10 may be too narrow, but a U on Mo or W can also open a gap in a crystal that is really a metal."]}, "run_times": {"this_property": ["r²SCAN+U+rVV10 single point, 9 runs (spin-polarised): from 9 s (20 atoms, 40 k-points) to 47 s (40 atoms, 20 k-points) on 16 vCPUs (AMD EPYC), summing to 3.7 min.", "r²SCAN+U+rVV10 single point (20 atoms, 40 k-points, spin-polarised): 27 s on 4 vCPUs (AMD EPYC).", "UppASD, classical Heisenberg Monte Carlo temperature scan with the model's ground state and spin waves (4 spins and 26 couplings per cell, supercells of some thousands of spins): 21 s on 16 vCPUs (Intel Xeon).", "Together these used 66 vCPU-minutes."]}}